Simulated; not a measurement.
{"formula": "CaMn2F6", "space_group": "P4_2/mnm", "property": "electronic permittivity and Born charges", "method": {"name": "HSE06 perturbation theory, with the ions held, on the structure from r²SCAN+U (U = 1.7 eV on Mn), in its magnetic order", "program": "dft", "known_error": "In our tests of HSE06 on 15 magnetic insulators, beside four in which it gave no value or didn't finish, the electronic permittivity was typically 6% from the measured one, and no crystal's mean error was much over 10%, except in two compounds of Eu, whose values were 20 and 51% too high."}, "notes": ["The indices and the reflectance, at normal incidence, hold well below the gap and above the vibrations, and the polarisability is by Clausius and Mossotti's relation. A single permittivity is a mean over directions, and the single index and the reflectance follow from the mean electronic permittivity. The principal indices are listed lowest first, and the birefringence is their spread.", "Tensors have x along a and y in the plane of a and b, and a Born tensor is that of the atom at its site's listed position, with a row for each direction of the field. An element's sites are numbered in the structure's order.", "The structure's stability wasn't tested in HSE06.", "The remaining notes are on the crystal's structure and ground state.", "In our tests on five chlorides and bromides, the gap in r²SCAN with a U was up to 1.5 eV too narrow. We have tested no fluoride, whose gap may be several eV too narrow.", "r²SCAN+U can choose the wrong magnetic order, or give one to a crystal that really has none."], "structure": {"cell": {"a": 4.986, "c": 10.163}, "sites": [["Ca", "2a", 0, 0, 0], ["Mn", "4e", 0, 0, 0.3328], ["F", "4f", 0.3154, 0.3154, 0], ["F", "8j", 0.3001, 0.3001, 0.3259]], "relaxed_in": "r²SCAN+U (U = 1.7 eV on Mn)", "starting_structure": "a calculated one from the Alexandria database"}, "values": {"electronic_permittivity": 2.16, "refractive_index": 1.47, "principal_refractive_indices": [1.458, 1.458, 1.488], "birefringence": 0.03, "reflectance_below_the_gap": 0.036, "electronic_polarisability_Å3_per_formula_unit": 8.39, "electronic_permittivity_tensor": [[2.13, 0, 0], [0, 2.13, 0], [0, 0, 2.21]], "born_charges_e": [{"site": "Ca", "mean": 2.36, "tensor": [[2.28, 0.14, 0], [0.14, 2.28, 0], [0, 0, 2.51]]}, {"site": "Mn", "mean": 2.32, "tensor": [[2.24, 0.15, 0], [0.15, 2.24, 0], [0, 0, 2.48]]}, {"site": "F1", "mean": -1.17, "tensor": [[-1.09, -0.36, 0], [-0.36, -1.09, 0], [0, 0, -1.32]]}, {"site": "F2", "mean": -1.16, "tensor": [[-1.14, -0.42, 0.06], [-0.42, -1.14, 0.06], [0.05, 0.05, -1.21]]}]}, "ground_state": {"method": "r²SCAN+U", "program": "dft", "energy_above_hull_meV_per_atom": 32, "magnetic_order": "antiferromagnetic"}, "run_times": {"this_property": ["HSE06 single point (18 atoms, 8 k-points, spin-polarised): 26 s on 16 vCPUs (Intel Xeon).", "HSE06 DFPT permittivity and Born charges with their ground state (18 atoms, 8 k-points, further k-points of its own for the field's response, spin-polarised): 5.8 min on 16 vCPUs (Intel Xeon).", "Together these used 99 vCPU-minutes."]}}